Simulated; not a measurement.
{"formula": "YCuSnS3", "space_group": "P2_1/m", "property": "band gap", "method": {"name": "HSE06, without phonons or spin–orbit coupling, but for the values that name the coupling", "program": "dft", "known_error": "In our tests on 80 compounds of Cu or Ag, HSE06 missed the measured gap by 0.35 eV on average, and was usually too narrow."}, "notes": ["The change that spin–orbit coupling makes to the gap is from HSE06 made self-consistent with it.", "Coordinates of k are in the reciprocal axes of the conventional cell."], "values": {"band_gap_eV": 2.06, "gap_type": "indirect", "valence_top_at": "Γ", "conduction_bottom_at": "zone-boundary point k = (0, 0, 0.5)", "least_direct_gap_eV": 2.29, "least_direct_gap_at": "zone-boundary point k = (0, 0, 0.5)", "band_gap_with_spin_orbit_eV": 2.05, "least_direct_gap_with_spin_orbit_eV": 2.27}, "structure": {"cell": {"a": 4.006, "b": 10.279, "c": 6.708, "beta": 106.36}, "sites": [["Y", "2a", 0, 0, 0], ["Cu", "2e", 0.4539, 0.25, 0.9482], ["Sn", "2e", 0.5911, 0.25, 0.5095], ["S", "2e", 0.0671, 0.25, 0.153], ["S", "4f", 0.3735, 0.0692, 0.7312]], "relaxed_in": "r²SCAN", "starting_structure": "a calculated one from the Alexandria database"}, "ground_state": {"method": "r²SCAN", "program": "dft", "energy_above_hull_meV_per_atom": 27, "band_gap_eV": 1.52, "band_gap_with_spin_orbit_eV": 1.5, "magnetic_order": "none"}, "run_times": {"this_property": ["HSE06 single point with band energies (12 atoms, 40 k-points, bands at 6 k-points): 18 s on 16 vCPUs (AMD EPYC).", "HSE06 single point (12 atoms, 16 k-points): 13 s on 16 vCPUs (AMD EPYC).", "HSE06+SOC single point (12 atoms, 16 k-points): 63 s on 16 vCPUs (AMD EPYC).", "Together these used 25 vCPU-minutes."]}}